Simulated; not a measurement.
{"formula": "Cu2HgGeSe2S2", "space_group": "Fmm2", "property": "refractive index and optical absorption", "method": {"name": "r²SCAN by independent particles, moved to HSE06's gap, without excitons, local fields, phonons or spin–orbit coupling", "program": "dft", "known_error": "In our tests on 54 crystals with direct gaps over 1.2 eV, it missed the refractive index measured below the gap by 3% on average, while Abbe numbers were about a quarter too high, and absorption near the edge was often only half the measured."}, "notes": ["The onsets share the error of HSE06's gap. In our tests on 80 compounds of Cu or Ag, HSE06 missed the measured gap by 0.35 eV on average, and was usually too narrow.", "The remaining notes are on the crystal's structure and ground state.", "r²SCAN puts Cu's and Ag's filled d levels too high, so such a compound's gap is typically 0.6 to 1.1 eV too narrow, and can close."], "caution": "Some of these results are doubtful; see the notes after them.", "values": {"refractive_index_at_long_wavelengths": 3.18, "electronic_permittivity": 10.1, "refractive_index_at_589_nm": 3.5, "refractive_index_at_589_nm_by_polarisation": {"along a": 3.39, "along b": 3.48, "along c": 3.62}, "birefringence_at_long_wavelengths": 0.137, "birefringence_at_589_nm": 0.232, "abbe_number": null, "onset_of_direct_absorption_at_1_per_μm_eV": 0.87, "onset_above_band_gap_eV": 0.03, "onset_of_direct_absorption_at_10_per_μm_eV": 1.78, "direct_absorption_at_589_nm_per_μm": 16, "efficiency_of_an_ideal_solar_cell_0.5_μm_thick_by_direct_absorption_percent": 26.5}, "structure": {"cell": {"a": 7.966, "b": 8.006, "c": 10.794}, "sites": [["Cu", "8b", 0.25, 0.25, 0], ["Hg", "4a", 0, 0, 0.2334], ["Ge", "4a", 0, 0, 0.7306], ["Se", "8c", 0, 0.2288, 0.8725], ["S", "8d", 0.2246, 0, 0.6008]], "relaxed_in": "r²SCAN", "starting_structure": "a calculated one from the Open Quantum Materials Database"}, "ground_state": {"method": "r²SCAN", "program": "dft", "energy_above_hull_meV_per_atom": 23, "magnetic_order": "none"}, "notes_on_the_results": {"notes": ["Every transition is moved up by 0.63 eV, which makes the least direct gap 0.85 eV, as in HSE06. That is also its band gap, to within 0.02 eV.", "The transition across r²SCAN's least direct gap, at Γ, is allowed: its Kane energy 2|p|²/m is 1.81 eV, as a mean over polarisations (2.2 along a, 3.2 along b and 0.00 along c). That is summed over the 2 transitions within about 0.03 eV of the lowest. Another strong transition lies only 0.09 eV higher, and isn't counted.", "The polarisations' onsets lie close together: their spread, from where one reaches 1 per μm to where all do, is 0.03 eV.", "Up to 8 eV, the mean ε₂, smoothed, has peaks of 7.5 at 2.4 eV, 9.3 at 4.7 eV and 7.4 at 7.4 eV.", "Light of 589 nm lies above the direct gap, so the index there is the real part of a complex one, which we haven't tested and which can change fast with the wavelength. The mean index doesn't rise from 656 nm to 486, where it is 3.38 and 2.98, so it has no Abbe number.", "Sunlight (AM1.5G) offers 52.5 mA/cm² above the band gap of 0.84 eV, of which a film 500 nm thick on a mirror, with no reflection at its front, absorbs 51.9. With only the radiative loss of a perfect absorber with that gap, a film's efficiency would be 26.5%. That is as uncertain as the absorption near the edge.", "The shift exceeds the gap that it corrects, so the strength of the absorption near the edge is uncertain."]}, "run_times": {"this_property": ["HSE06 single point with band energies, 2 runs (8 atoms, 5×5×5 k-mesh): 42 s (bands at 3 k-points) and 51 s (bands at 4 k-points) on 16 vCPUs (AMD EPYC).", "HSE06 single point (8 atoms, 5×5×5 k-mesh): 48 s on 16 vCPUs (AMD EPYC).", "r²SCAN single point with independent-particle optics, 2 runs (8 atoms, 200 k-points): 28 s (1 k-point for the optics, 11 empty bands) and 7.8 min (34 empty bands) on 4 vCPUs (AMD EPYC).", "Together these used 71 vCPU-minutes."]}}